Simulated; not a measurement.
{"formula": "Pd7Au3Zn2", "space_group": "Fmmm", "property": "electric field gradients and quadrupole couplings", "method": {"name": "r²SCAN", "program": "our DFT code", "known_error": "These runs use's own PAW data, which differ from the ground state's."}, "notes": ["The gradients are for atoms at rest. Vzz is the tensor's principal value of largest size. A coupling is the size of eQVzz/h, for the isotope's tabulated quadrupole moment Q (Stone, IAEA, INDC(NDS)-0833, 2021). A site's number counts its element's sites in the structure's order.", "Spin–orbit coupling is left out, which can move the gradients at and beside Au. In our tests it moved some heavy elements' by next to nothing, and Bi's in Bi₂Se₃ by over half."], "caution": "Some of these results are doubtful; see the notes after them.", "values": {"sites": {"Pd1": {"Vzz_1e21_V_per_m2": 1.16, "asymmetry": 0.39, "isotope": "105Pd", "quadrupole_coupling_size_MHz": 18.5, "highest_NQR_line_MHz": 5.39}, "Pd2": {"Vzz_1e21_V_per_m2": 2.85, "asymmetry": 0.03, "isotope": "105Pd", "quadrupole_coupling_size_MHz": 45.5, "highest_NQR_line_MHz": 13.6}, "Pd3": {"Vzz_1e21_V_per_m2": 0.77, "asymmetry": 0.5, "isotope": "105Pd", "quadrupole_coupling_size_MHz": 12.3, "highest_NQR_line_MHz": 3.53}, "Au1": {"Vzz_1e21_V_per_m2": 6.11, "asymmetry": 0.34, "Vzz_axis": "along c (towards a neighbouring Zn)", "isotope": "197Au", "quadrupole_coupling_size_MHz": 80.7, "highest_NQR_line_MHz": 41.1}, "Au2": {"Vzz_1e21_V_per_m2": -6.72, "asymmetry": 0.71, "Vzz_axis": "along b", "isotope": "197Au", "quadrupole_coupling_size_MHz": 88.8, "highest_NQR_line_MHz": 48.0}, "Zn": {"Vzz_1e21_V_per_m2": -0.99, "asymmetry": 0.2, "isotope": "67Zn", "quadrupole_coupling_size_MHz": 2.93, "highest_NQR_line_MHz": 0.874}}}, "structure": {"cell": {"a": 5.673, "b": 7.594, "c": 17.059}, "sites": [["Pd", "4a", 0, 0, 0], ["Pd", "8f", 0.25, 0.25, 0.25], ["Pd", "16j", 0.25, 0.25, 0.0856], ["Au", "4b", 0, 0, 0.5], ["Au", "8i", 0, 0, 0.1673], ["Zn", "8i", 0, 0, 0.3333]], "relaxed_in": "r²SCAN", "starting_structure": "a calculated one from the Alexandria database"}, "ground_state": {"method": "r²SCAN", "program": "our DFT code", "energy_above_hull_meV_per_atom": 37, "magnetic_order": "none"}, "notes_on_the_results": {"notes": ["By Löwdin's projections in our DFT code, Au1's d orbitals hold 9.74 electrons, and dxy + dx²−y² − (dxz + dyz)/2 − dz² is −0.01, with z along the axis of Vzz; Au2's d orbitals hold 9.73 electrons, and dxy + dx²−y² − (dxz + dyz)/2 − dz² is 0.00, with z along the axis of Vzz. These counts move charge from anions to cations, so they compare only between sites with like neighbours, and to about 0.03 electron. A positive imbalance makes Vzz more positive, but uneven p orbitals, which aren't counted, often outweigh it.", "The gradient at Pd1, Pd2 and Pd3 is what is left of large parts that cancel. In our repeats of gradients over 0.3 × 10²¹ V/m² that passed our other checks, our DFT code's and VASP's sizes differed by over a quarter at 3 of 36 sites of Pd.", "The gradient at Au1 and Au2 is less sure than the known error says. Those of linear gold(I) were 11 to 38% too small, and those of square-planar gold(III) up to 1.9 mm/s off, most of all where the measured one is near zero.", "At Pd1, Pd2, Pd3 and Zn, a coarser mesh of k-points may change the gradient by up to a quarter, or by 0.04 × 10²¹ V/m² where it is small."]}, "run_times": {"this_property": ["Our DFT code, r²SCAN single point with electric field gradients (12 atoms, 1,080 k-points): 1.8 min on 4 vCPUs (Intel Xeon).", "Our DFT code, r²SCAN single point with electric field gradients on a coarser k-mesh as a check (12 atoms, 495 k-points): 28 s on 4 vCPUs (Intel Xeon).", "Our DFT code, r²SCAN single point (12 atoms, 495 k-points): 31 s on 16 vCPUs (Intel Xeon).", "Together these used 17 vCPU-minutes."]}}